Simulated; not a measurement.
{"step": "Hf(NH3)Br* → Hf(NH3)* + Br*", "face": "HfN(100)", "about": "Part of a network of reactions for the thermal atomic layer deposition of HfN on itself. The slab was cut from the crystal at rev-vdW-DF2's lattice (a = 4.529 Å), and is 6.9 Å thick, with its lowest 50% of atoms held and Hf and N outermost. In rev-vdW-DF2 it had the lowest surface energy of 6 endings with the film's own formula, of 6 low-index faces that aren't polar, each in its smallest cell. In rev-vdW-DF2's tests of this slab with Cl, CO and an adatom, a finer k-mesh than the energies' moved an energy of adsorption by up to 0.02 eV (1.1%), a wider cell (where the site was the same) by 0.01 eV (0.6%), and more held layers by 0.07 eV (3.0%), where the percentages are of those energies' mean size. Its low work function can bring the program's warning of density in the vacuum, but 7.5 Å more vacuum moved the energies of NH₃, NH₂ and Br by at most 0.001 eV (0.1% of their binding). Vibrations are taken on a rigid slab, so by the reduced mass the stretch of a bond to one of its N, other than H's, can be a quarter or more too low.", "method": "Plane-wave PAW DFT in our DFT code. rev-vdW-DF2 made the structures and vibrations, from starts that learned potentials proposed, and r²SCAN+rVV10, optB88-vdW and RPBE are single points on those structures. optB88-vdW is close kin to rev-vdW-DF2, so their agreement shows little, and RPBE has no dispersion, so it binds large fragments too weakly. A star marks what is adsorbed. Each fragment is alone in its cell on a clean face, where a film that grows is crowded and rough. Energies are electronic, with no zero-point energy unless they say so. The slab is Hf40N40, with its lowest 40 atoms held, in a cell of 1.03 nm² by 25 Å, with a dipole correction. Its k-mesh is 2×2 shifted for structures and 3×3 for energies, which are extrapolated from a Gaussian smearing of 0.2 eV. Each energy had a search for lower electronic states. rev-vdW-DF2's also tested for a magnet, and the other methods have spin only where it found one. Wavenumbers are with the slab held still, so by the reduced mass the stretch of a bond to one of its atoms is too low, by up to about half where that atom is much the lighter. Reactants and products are each at their lowest found, and apart, from runs that aren't among those timed here. Atoms count as bonded within 1.22 times the sum of their covalent radii plus 0.1 Å, and hollows of different stacking aren't told apart.", "search": "The learned potential PET-MAD began 18 scans and 40 guesses with the bonds half made, and refined the lowest, which it also tried at 24 other places. Another learned potential climbed from 32 copies of the lowest tops. DFT tried 1 of the lowest paths, and a lower one may exist. Moves between sites and conformers are taken to be faster than the step. One calculator jumped between all these structures, which is the likely cause of any warning on its trajectory's energy.", "known_errors": ["Against 15 barriers of small molecules on Ru, Rh, Ir and NiAl, derived from measurements (three are those of functionals that match molecular beams, one of them RPBE), the mean absolute error was 0.41 eV (46% of the mean size) in rev-vdW-DF2, 0.50 (55%) in r²SCAN+rVV10, 0.35 (39%) in optB88-vdW and 0.16 (18%) in RPBE. On average rev-vdW-DF2 put the 7 from the gas 0.56 eV (77%) too low, the 5 splittings on the surface 0.29 eV (31%) too low and the 3 recombinations 0.28 eV (22%) too high. In rev-vdW-DF2, 29 differences between them of over 0.2 eV (0.87 on average) were 58% off, and 86% had the right sign. So rev-vdW-DF2 missed our pass mark (0.2 eV and 25%, with differences under 50% off and 85% right in sign). RPBE met it. Trends between faces are barely tested. No measured case had a halogen, a precursor or a large ligand, or was on Mo or a silicide.", "In all 26 whole reactions that were checked against tabulated enthalpies (of metal halides, carbonyls and RuO₄), all four methods put the way from the gaseous precursor to the film too far uphill, by a mean 1.6 to 1.9 eV a molecule (47% to 57% of the mean size). Their spread doesn't show this error, and how it's shared among the steps is unknown.", "A random 162 steps were searched again on PET-MAD alone, about three times as hard and from another seed. In rev-vdW-DF2 its top was over 0.1 eV lower (about 14% of a typical barrier) in 24, and that much higher in 11. Only 10 of the lower ones were converged saddles that lead to the products, and those were at most 0.5 eV lower.", "As a test of the program alone, VASP made r²SCAN+rVV10 single points on the same structures for 1099 steps of smaller fragments without spin. Its barriers differed from our DFT code's by a mean 0.004 eV (0.6% of their mean size), and by at most 0.03."], "outcome": "The top is a saddle that was converged on DFT's forces, with a negative curvature along its mode. DFT relaxations from its two sides gave the structures before and after it. Those could stop at 0.05 eV/Å, so either may be a shelf and no true minimum.", "top_above_the_reactants_eV": {"rev-vdW-DF2": 0.51, "r²SCAN+rVV10": 0.49, "optB88-vdW": 0.47, "RPBE": 0.51, "range": "0.04 eV, 8% of their mean size (0.04 eV without RPBE)"}, "reaction_energy_eV": {"rev-vdW-DF2": 0.61, "r²SCAN+rVV10": 0.53, "optB88-vdW": 0.56, "RPBE": 0.48, "range": "0.13 eV, 24% of their mean size (0.08 eV without RPBE)", "signs": "agree"}, "rates": {"about": "By transition-state theory, at kT/h over the highest in free energy of the top and the two sides, with no tunnelling, diffusion or count of equivalent paths. Where two fragments meet, a constant is per site, and is to be multiplied by both coverages. The adsorbate's atoms vibrate harmonically on a rigid slab, with imaginary modes and those under 50 cm⁻¹ raised to that, which understates the entropy of what is loosely bound.", "°C": [200, 300, 400], "forward": {"rev-vdW-DF2_zero_point_change_to_the_top_eV": 0.0, "rev-vdW-DF2_prefactor_over_the_top_at_300_°C_per_s": "1.2e+12", "log10_rate_constant_per_s": {"rev-vdW-DF2": [6.7, 7.6, 8.3], "r²SCAN+rVV10": [6.9, 7.8, 8.4], "optB88-vdW": [7.1, 8.0, 8.6], "RPBE": [6.7, 7.6, 8.3], "range": [0.4, 0.4, 0.3], "range_without_RPBE": [0.4, 0.4, 0.3]}}, "backward": {"rev-vdW-DF2_zero_point_change_to_the_top_eV": 0.01, "rev-vdW-DF2_prefactor_over_the_top_at_300_°C_per_s": "6.3e+11", "log10_rate_constant_per_s": {"rev-vdW-DF2": [12.8, 12.6, 12.5], "r²SCAN+rVV10": [12.1, 12.0, 12.0], "optB88-vdW": [12.7, 12.5, 12.4], "RPBE": [11.4, 11.4, 11.5], "range": [1.4, 1.2, 1.0], "range_without_RPBE": [0.7, 0.6, 0.5]}}}, "in_rev-vdW-DF2": {"apart": {"Hf(NH3)Br*": "Hf to 4 Hf and 1 N; Br to 1 Hf", "Hf(NH3)*": "Hf to 4 Hf and 1 N", "Br*": "Br to 1 Hf"}, "along_the_path": {"before": {"eV_against_the_top_on_the_structures_mesh": -0.48, "parting_Hf1–Br2_Å": 2.66, "bonded": "Hf to 4 Hf and 1 N; Br to 1 Hf"}, "top": {"eV_against_the_top_on_the_structures_mesh": 0.0, "parting_Hf1–Br2_Å": 3.59, "bonded": "Hf to 4 Hf and 1 N; Br to 2 Hf"}, "after": {"eV_against_the_top_on_the_structures_mesh": -0.19, "parting_Hf1–Br2_Å": 4.79, "bonded": "Hf to 4 Hf and 1 N; Br to 1 Hf"}}, "at_the_top": {"bonds_to_the_slab_Å": {"Hf1–N(s)": [2.11], "Hf1–Hf(s)": [3.06, 3.07, 3.1, 3.13], "Br2–Hf(s)": [2.98, 3.09]}, "own_bonds_Å": {"Hf1–N3": 2.37, "N3–H4": 1.03, "N3–H5": 1.03, "N3–H6": 1.03}, "bader_charge_e": -0.21, "bader_charges_e": {"Hf1": 0.53, "Br2": -0.75, "N3": -1.14, "H4": 0.37, "H5": 0.41, "H6": 0.37}, "work_function_eV": {"clean": 2.87, "with_it": 2.35}, "d_band_centre_of_the_bonded_atoms_when_clean_eV": 1.44, "moment_of_the_cell_μB": 1.26, "largest_move_of_a_slab_atom_Å": 0.16, "wavenumbers_cm-1": "37i 44 56 71 82 99 107 118 145 308 454 517 1165 1574 1589 3242 3374 3425", "structure_Å": "Hf1 0.00 0.00 2.03; Br2 2.59 -2.43 2.57; N3 0.20 -0.61 4.31; H4 0.53 0.11 4.96; H5 0.91 -1.36 4.28; H6 -0.66 -1.01 4.70; Hf(s) 1.06 2.10 -0.03; Hf(s) 2.07 -1.00 0.01; Hf(s) -2.03 1.09 -0.04; Hf(s) -1.01 -2.00 -0.05; N(s) 0.02 0.06 -0.08; Hf(s) 3.05 -3.97 -0.07"}}, "notes": ["In rev-vdW-DF2, r²SCAN+rVV10, optB88-vdW the top lies below the reactants or the products, so the barrier is only the rise to the higher of those."], "notes_on_the_results": {"doubts": ["The minimum just after the top lies 0.26 eV below the products apart, so the way back from there is that much higher."]}, "run_times": ["a search for a fragment's poses with the learned potential PET-MAD (86 atoms): 510 s on 16 vCPUs (AMD EPYC).", "a search for a step's saddles with the learned potential PET-MAD (86 atoms): 488 s on 16 vCPUs (AMD EPYC).", "rev-vdW-DF2 search for a saddle and its ends in our DFT code, with the learned potential PET-MAD choosing the steps (86 atoms): 1,410 s on 16 vCPUs (Intel Xeon).", "rev-vdW-DF2 relaxation of a slab in our DFT code (80 atoms): 41 s on 16 vCPUs (AMD EPYC).", "rev-vdW-DF2 single point on a slab in our DFT code, with a search for lower electronic states, 3 runs (80 to 86 atoms): 50 to 687 s each on 16 vCPUs (AMD EPYC, Intel Xeon).", "r²SCAN+rVV10 single point on a slab in our DFT code, with a search for lower electronic states, 2 runs (80 to 86 atoms): 185 to 2,127 s each on 16 vCPUs (AMD EPYC, Intel Xeon).", "optB88-vdW single point on a slab in our DFT code, with a search for lower electronic states, 2 runs (80 to 86 atoms): 68 to 833 s each on 16 vCPUs (AMD EPYC, Intel Xeon).", "RPBE single point on a slab in our DFT code, with a search for lower electronic states, 2 runs (80 to 86 atoms): 60 to 499 s each on 16 vCPUs (AMD EPYC).", "searches for saddles and their ends with a learned potential, and not DFT (86 atoms): 19 s on one shared H100.", "rev-vdW-DF2 force constants of an adsorbate by finite differences in our DFT code (86 atoms): 958 s on 16 vCPUs (AMD EPYC)."]}